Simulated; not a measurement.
{"formula": "Tl2Ca(CO3)2", "space_group": "R-3m", "property": "spin–orbit splittings at the band edges", "method": {"name": "r²SCAN with spin–orbit coupling", "program": "dft", "known_error": "In our tests on 11 semiconductors with no atom heavier than tellurium, r²SCAN's split-off energies were typically 5% under the measured ones (in Carrier and Wei, arXiv:cond-mat/0403409), while its gaps are usually too narrow, and its spin splittings have had only one test against measurement (Sakano et al., arXiv:1205.3005)."}, "notes": ["The bands, and so the gap, were made self-consistent with spin–orbit coupling, with no atom moved.", "The crystal has an inversion, which with time reversal keeps every level twofold, so no band's spins are split.", "Coordinates of k are in the reciprocal axes of the conventional cell.", "The remaining notes are on the crystal's structure and ground state.", "The gap in r²SCAN+rVV10 is typically 20 to 30% too narrow, by our tests.", "With spin–orbit coupling a gap in r²SCAN+rVV10 is usually too narrow, so it needn't be nearer the real one than the gap without."], "caution": "The crystal's structure or ground state is in some doubt; see the notes after the results.", "values": {"r²SCAN_gap_without_the_coupling_eV": 4.1, "r²SCAN_gap_with_the_coupling_eV": 3.8, "valence_top_at": "Γ", "conduction_bottom_at": "zone-boundary point k = (0, 0, 1.5)", "valence_spin_splitting_meV": 0, "valence_spin_splitting_coefficient_α_eV_Å": 0, "conduction_spin_splitting_meV": 0, "conduction_spin_splitting_coefficient_α_eV_Å": 0}, "structure": {"cell": {"a": 5.451, "c": 18.586}, "sites": [["Tl", "6c", 0, 0, 0.211], ["Ca", "3a", 0, 0, 0], ["C", "6c", 0, 0, 0.4061], ["O", "18h", 0.1363, 0.8637, 0.5934]], "relaxed_in": "r²SCAN+rVV10", "starting_structure": "a calculated one, made by putting other elements into a structure from the Materials Project or the Crystallography Open Database and relaxing it with the learned potential PET-OMat"}, "ground_state": {"method": "r²SCAN+rVV10", "program": "dft", "energy_above_hull_meV_per_atom": 0, "magnetic_order": "none"}, "notes_on_the_results": {"notes": ["Without the coupling, neither edge is a threefold level that lies clear of the other bands, so no split-off energy is given.", "The remaining notes are on the crystal's structure and ground state.", "The crystal's strongest bonds, judged by their lengths, formed layers before its relaxation, and now form a three-dimensional network."]}, "run_times": {"this_property": ["r²SCAN single point, 2 runs (11 atoms): 10 s (108 k-points) and 16 s (245 k-points) on 4 vCPUs (Intel Xeon).", "r²SCAN single point with band energies, 2 runs (11 atoms, 108 k-points): 14 s (bands at 20 k-points) and 18 s (bands at 61 k-points) on 4 vCPUs (Intel Xeon).", "r²SCAN+SOC single point with band energies (11 atoms, 108 k-points, with a search for the band edges over many further k-points): 5 s on 16 vCPUs (AMD EPYC).", "Together these used 5.2 vCPU-minutes."]}}